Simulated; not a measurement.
{"title": "NH₃ breaking the Si–O back bond of (*O)₂SiF₂, on α-cristobalite SiO₂(101) with 4.9 single silanols per nm² (after 1 HF)", "sort": "cleavage of a back bond", "process": "chemical etching, by neutral molecules or atoms in a vacuum, with no ions, light or solvent", "equation": "(*O)₂SiF₂ + NH₃(g) → (*O)SiF₂(NH₂) + *OH", "notation": "A star marks an atom that is bound to the rest of the solid, a dot a dangling bond, and (g) one molecule or atom in the gas.", "surface": "α-cristobalite SiO₂(101) with 4.9 single silanols per nm². On the reacting Si atom, F took the place of OH. The surface had already been through (*O)₃SiF + HF(g) → (*O)₂SiF₂ + *OH. Each earlier step gave the lowest such product that a search found, whatever its barrier.", "molecules": ["NH₃, ammonia"], "series": [{"series": "A molecule breaks one of a surface atom's bonds (the proton's relay: none; the surface: α-cristobalite SiO₂(101) with 4.9 single silanols per nm²; the site: 1; the bond: to *O (a back bond); the atom's end groups: F₂; the atom's bonds to the solid: 2; the earlier steps: 1 × HF)", "what_changes": "the etchant", "here": "NH₃"}, {"series": "A molecule breaks one of a surface atom's bonds (the etchant: NH₃; the proton's relay: none; the atom's end groups: F₂; the atom's bonds to the solid: 2; the earlier steps: 1 × HF; the kind of bond: one to the solid)", "what_changes": "the surface and its site", "here": "α-cristobalite SiO₂(101) with 4.9 single silanols per nm²; site 1; (*O)₂SiF₂; bond to *O (a back bond)"}, {"series": "A molecule breaks one of a surface atom's bonds (the etchant: NH₃; the proton's relay: none; the surface: α-cristobalite SiO₂(101) with 4.9 single silanols per nm²; the site: 1; the atom's end groups at first: F; the kind of bond: one to the solid; the earlier steps' gas: HF)", "what_changes": "the number of earlier steps on that atom", "here": "1, (*O)₂SiF₂, bond to *O (a back bond)"}], "method": {"slab": "The slab was cut from the bulk crystal, with two sheets of tetrahedra. Its lowest layers are held at the bulk's places, and their cut bonds are capped with H. Its top was annealed with the learned potential PET-MAD-S 1.6, and r²SCAN+rVV10 then chose among several forms. For this record DFT relaxed all but the 40 held atoms of the slab's 113 (Si₃₂H₁₆O₆₃F₂), in a periodic cell of 12.86 by 12.86 Å at 99° (1.63 nm²) that is 25 Å high. The cell's sides and the held atoms' places were set beforehand, with our DFT code, another plane-wave PAW code.", "dft": "Plane-wave PAW DFT in VASP 6.6.1, with a cutoff of 500 eV, the Γ point alone, Gaussian smearing of 0.01 eV and a dipole correction. Each gas is one molecule in a box, at the same cutoff. The PAW datasets are VASP's F_GW_new, H_GW, N_GW_new, O_GW_new and Si, whose projectors are applied in real space on slabs. Structures were converged on r²SCAN+rVV10's own forces, to 0.03 eV/Å unless a doubt says otherwise, by our optimiser, in which a learned potential only chooses the next point. Each energy is then a single point from a fresh start, with its total moment held at a whole number. Where a closed shell on a slab had orbitals that polarise easily, or a narrow gap, a start with opposed moments was tried too, and a triplet if that won, if the gap was narrow or, in r²SCAN+rVV10, if one atom had filled and empty levels close together. A molecule with a small gap was tried at other total moments. Other methods began from r²SCAN+rVV10's moments, and on a slab kept an open shell's total. The lowest state is given, and that search can miss a lower one. The values in HSE06-D3(BJ), rev-vdW-DF2 and RPBE are such single points on r²SCAN+rVV10's structures, and not those methods' own minima or saddles. RPBE has no dispersion term, so can put a state that dispersion binds, as it does a large adsorbed molecule, far too high. Short launches in RPBE start each run, seed its spins, and print the charges of r²SCAN+rVV10's orbitals, which they then hold still. Their energies and forces, of which VASP can warn, aren't used. HSE06's exact exchange is on VASP's coarser grid (PRECFOCK = Fast), which by an estimate puts about 1% of such cases off by 0.02 to 0.05 eV, or over 10% of a small value.", "search": "Paths were searched with the potential PET-MAD (PET-MAD-S 1.6, learned from r²SCAN without spin), with D3(BJ) added. From 2 choices of reacting atoms it relaxed 179 poses with the bonds half made, tried to climb from 26 of them to saddles, and drove the bonds from 16 other starts, and found 36 paths, repeats included. 4 of the lowest paths were then tried in DFT. The record gives one that runs downhill from the gas if there is one, and otherwise the lowest, preferring those without side reactions. Each saddle has a negative curvature in DFT, and was followed down on both sides. A lower path, or another reaction altogether, may exist. Any barrier between the gas and the path's start wasn't searched for in DFT. Beside those counts, a second search from 40 new starts, with another learned potential, offered DFT two further paths. The path that is given came from it. The lowest product was also sought by a second search, from new starts.", "clusters": "A value “on a cluster” is the slab's in HSE06-D3(BJ), plus the named method's less HSE06-D3(BJ)'s on H7F2NO2Si2, which is cut from each structure around the reacting atoms, with H on its 4 cut bonds. A gas is its own cluster. Those runs are PySCF's, all-electron and scalar-relativistic (X2C), with density fitting and no counterpoise correction. The functionals are in x2c-TZVPPall with added diffuse functions, and the VV10 and rVV10 terms are evaluated on densities that were converged without them. CCSD(T) is on restricted Hartree–Fock orbitals in x2c-TZVPPall, with a frozen core, and without the empty natural orbitals that MP2 and HSE06 hardly fill. MP2 adds those orbitals and the step to x2c-QZVPPall with diffuse functions, without extrapolating. Whatever the cluster leaves out, such as most of a molecule's binding by dispersion, stays the hybrid's. As a test of the cut, the change from r²SCAN+rVV10 to HSE06-D3(BJ) in the barrier differs by 0.02 eV between cluster and slab, or 2% of that value. In six steps of deposition, ωB97M-V's values on a cluster lay a mean 0.07 eV (6%) from its values on the whole slab in our DFT code, mostly binding more, and 0.19 eV (25%) for one adsorption.", "zero_point_terms": "They are harmonic, from the vibrations of 10 atoms at and around the reacting bonds, with all the others held. DFT's are from central differences of 0.03 Å, which soften the turning of an X–H, so that a free H₂'s or HF's reads up to about 200i cm⁻¹. "}, "known_errors": ["Where 17 saddles from the same search were set against experiments, mostly for small molecules on silicon and metals, r²SCAN+rVV10's energy from the gas was off by 0.38 eV on average (70% of their mean size), and too low in 16. Against seven measured activation energies of eliminations from silanes, halodisilanes and germanes in the gas, r²SCAN+rVV10 with zero-point terms was off by 0.18 eV on average (8%), and missed our mark on the changes between like reactions (0.28 eV off, or about 100% of their mean size). On those molecules ωB97M-V (7%) and CCSD(T) (5%) met our marks. The highest step of one atom's removal didn't predict the measured activation energies of eight whole etches of Si and SiO₂, and missed our mark. Three of those, all by halogens or their atoms, had a stage for which no path to a stable product was found, and the other five were off by 0.8 eV on average (about 80%). These checks, and any counts of repeated searches, are from calculations in our DFT code, another code. The quickest 26 of 28 steps that were searched afresh in both codes had the same sort of outcome, though in one a search found only a part of the path. Their r²SCAN+rVV10 barriers and other energies differed by a mean 0.018 eV (under 2%), and by at most 0.05 eV but for two reaction energies (0.13 and 0.28 eV), whose searches probably found different products. The other 2 weren't compared.", "In a random 44 steps with a whole barrier, a harder search from another seed moved that by a mean 0.04 eV (3%), and lowered no highest saddle by over 0.05 eV, but in two it found only a barrier 0.3 or 0.5 eV (5 or 48%) higher. Of eight with a partial or stray path, it lowered one by 1.05 eV (75% of those barriers' mean). Of 11 with no barrier, it gave a saddle in one. ", "Energies are electronic ones, extrapolated to no smearing, with no zero-point, thermal or entropy terms and no spin–orbit coupling. They hold for this slab and coverage, and the slab's size wasn't varied for this case.", "A surface that earlier steps prepared may not be in its lowest form. "], "reacting_bonds": {"mechanism_searched": "The reacting Si atom gains NH₂, and the O atom from which it parts gains H.", "site_and_mechanism": "directly", "bonds_to_form": ["Si81–N114", "O85–H115"], "bonds_to_break": ["N114–H115", "Si81–O85"]}, "outcome": "One saddle was found on the path.", "values": [{"quantity": "barrier", "definition": "The energy of the saddle less that of the adsorbed complex. The path itself starts 0.34 eV above the latter, and no barrier between those two was calculated.", "eV": {"r²SCAN+rVV10": 1.44, "CCSD(T) on a cluster": 1.71, "HSE06-D3(BJ)": 1.5, "rev-vdW-DF2": 1.37, "RPBE": 1.66, "ωB97M-V on a cluster": 1.57}, "agreement": "The slab's 3 methods with dispersion span 0.13 eV, or 9% of r²SCAN+rVV10's value.", "zero_point_term_to_add_eV": {"r²SCAN+rVV10": -0.12}}, {"quantity": "saddle's energy from the gas", "definition": "The energy of the saddle less that of the reactants apart. It's negative where the saddle lies below the gas's level.", "eV": {"r²SCAN+rVV10": 0.73, "CCSD(T) on a cluster": 1.03, "HSE06-D3(BJ)": 0.81, "rev-vdW-DF2": 0.68, "RPBE": 1.26, "ωB97M-V on a cluster": 0.89}, "agreement": "The slab's 3 methods with dispersion agree on the sign, and span 0.13 eV, or 18% of r²SCAN+rVV10's value. RPBE, without dispersion, has the same sign as r²SCAN+rVV10.", "zero_point_term_to_add_eV": {"r²SCAN+rVV10": -0.02}}, {"quantity": "reverse barrier", "definition": "The energy of the saddle less that of the path's end.", "eV": {"r²SCAN+rVV10": 0.51, "CCSD(T) on a cluster": 0.68, "HSE06-D3(BJ)": 0.53, "rev-vdW-DF2": 0.44, "RPBE": 0.49, "ωB97M-V on a cluster": 0.62}, "agreement": "The slab's 3 methods with dispersion span 0.09 eV, or 18% of r²SCAN+rVV10's value.", "zero_point_term_to_add_eV": {"r²SCAN+rVV10": -0.08}}, {"quantity": "adsorption energy", "definition": "The energy of the adsorbed complex less that of the reactants apart. It's negative where the gas binds, before it reacts. Only places near the reacting sites were searched.", "eV": {"r²SCAN+rVV10": -0.71, "CCSD(T) on a cluster": -0.68, "HSE06-D3(BJ)": -0.69, "rev-vdW-DF2": -0.69, "RPBE": -0.4, "ωB97M-V on a cluster": -0.68}, "agreement": "The slab's 3 methods with dispersion agree on the sign, and span 0.02 eV, or 3% of r²SCAN+rVV10's value. RPBE, without dispersion, has the same sign as r²SCAN+rVV10.", "zero_point_term_to_add_eV": {"r²SCAN+rVV10": 0.1}}, {"quantity": "reaction energy", "definition": "The energy of the path's end less that of the reactants apart. It's negative where the step releases energy. The product is the minimum in which this path ends, and may not be the lowest.", "eV": {"r²SCAN+rVV10": 0.22, "CCSD(T) on a cluster": 0.35, "HSE06-D3(BJ)": 0.27, "rev-vdW-DF2": 0.25, "RPBE": 0.77, "ωB97M-V on a cluster": 0.27}, "agreement": "The slab's 3 methods with dispersion agree on the sign, and span 0.05 eV, or 23% of r²SCAN+rVV10's value. RPBE, without dispersion, has the same sign as r²SCAN+rVV10.", "zero_point_term_to_add_eV": {"r²SCAN+rVV10": 0.06}}, {"quantity": "reaction energy to the lowest product found", "definition": "The same equation's energy, to the lowest product of a separate search over sites and conformers, which a learned potential proposed and DFT relaxed. No path to that product was calculated. This case's series take this value. Its route or site: directly. In it O78 is bonded to H115 and Si54; Si81 is bonded to F112, F111, O85 and N114; N114 is bonded to H116, H117 and Si81; H115 is bonded to O78.", "eV": {"r²SCAN+rVV10": 0.11, "HSE06-D3(BJ)": 0.13, "rev-vdW-DF2": 0.08, "RPBE": 0.44}, "agreement": "The slab's 3 methods with dispersion agree on the sign, and span 0.05 eV, or 45% of r²SCAN+rVV10's value. RPBE, without dispersion, has the same sign as r²SCAN+rVV10."}], "rate_constants": {"about": "log₁₀ of rates in s⁻¹ over one saddle at one site, by harmonic transition-state theory. Each takes its method's energies, and r²SCAN+rVV10's quantum vibrations of the atoms that the zero-point terms cover, with those under 50 cm⁻¹ raised to that. The spread is that of the methods with dispersion. It isn't the whole error, since tunnelling, other paths, anharmonic motion and the other atoms' entropy are left out. None is given where a barrier is too low for the theory, or from a molecule that the method binds by under 3kT. They haven't been checked against measurements, and aren't rates of growth or etching.", "tables": [{"of": "From the gas over the saddle. It's for a free site and an ideal gas at 1 Torr, and holds while adsorbed molecules mostly desorb again. None is given where they would mostly fill the site.", "rates": [{"celsius": 25, "log10_per_second": {"r²SCAN+rVV10": null, "CCSD(T) on a cluster": -15.0, "HSE06-D3(BJ)": null, "rev-vdW-DF2": null, "RPBE": -18.9, "ωB97M-V on a cluster": null}}, {"celsius": 250, "log10_per_second": {"r²SCAN+rVV10": -4.9, "CCSD(T) on a cluster": -7.8, "HSE06-D3(BJ)": -5.6, "rev-vdW-DF2": -4.5, "RPBE": -10.0, "ωB97M-V on a cluster": -6.4}, "spread_in_decades": 3.3}, {"celsius": 600, "log10_per_second": {"r²SCAN+rVV10": -2.1, "CCSD(T) on a cluster": -3.8, "HSE06-D3(BJ)": -2.5, "rev-vdW-DF2": -1.8, "RPBE": -5.2, "ωB97M-V on a cluster": -3.0}, "spread_in_decades": 2.0}]}, {"of": "From the adsorbed complex over the saddle. The molecule can desorb instead, so this doesn't rank gases by how readily they react.", "rates": [{"celsius": 25, "log10_per_second": {"r²SCAN+rVV10": -10.3, "CCSD(T) on a cluster": -15.0, "HSE06-D3(BJ)": -11.4, "rev-vdW-DF2": -9.2, "RPBE": -14.1, "ωB97M-V on a cluster": -12.6}, "spread_in_decades": 5.8}, {"celsius": 250, "log10_per_second": {"r²SCAN+rVV10": -0.8, "CCSD(T) on a cluster": -3.5, "HSE06-D3(BJ)": -1.4, "rev-vdW-DF2": -0.2, "RPBE": -3.0, "ωB97M-V on a cluster": -2.1}, "spread_in_decades": 3.3}, {"celsius": 600, "log10_per_second": {"r²SCAN+rVV10": 4.3, "CCSD(T) on a cluster": 2.7, "HSE06-D3(BJ)": 3.9, "rev-vdW-DF2": 4.6, "RPBE": 2.9, "ωB97M-V on a cluster": 3.5}, "spread_in_decades": 1.9}]}, {"of": "Backwards from the path's end over the saddle.", "rates": [{"celsius": 25, "log10_per_second": {"r²SCAN+rVV10": 5.1, "CCSD(T) on a cluster": 2.1, "HSE06-D3(BJ)": 4.7, "rev-vdW-DF2": 6.3, "RPBE": 5.3, "ωB97M-V on a cluster": 3.2}, "spread_in_decades": 4.2}, {"celsius": 250, "log10_per_second": {"r²SCAN+rVV10": 8.2, "CCSD(T) on a cluster": 6.5, "HSE06-D3(BJ)": 7.9, "rev-vdW-DF2": 8.8, "RPBE": 8.3, "ωB97M-V on a cluster": 7.1}, "spread_in_decades": 2.3}, {"celsius": 600, "log10_per_second": {"r²SCAN+rVV10": 9.8, "CCSD(T) on a cluster": 8.7, "HSE06-D3(BJ)": 9.6, "rev-vdW-DF2": 10.2, "RPBE": 9.8, "ωB97M-V on a cluster": 9.1}, "spread_in_decades": 1.5}]}]}, "states": {"about": "All of these are r²SCAN+rVV10's, unless a key names another method. An atom's number is its place in the cell, and a bonded neighbour is any atom within about 1.3 times the sum of the covalent radii, which at a saddle can be a mere contact. Energies count from the surface before the step, with any arriving gas far away. An imaginary wavenumber is from DFT's curvature along a direction that the optimiser's model gave, so its size is roughly a lower limit. Stiff vibrations are the harmonic ones above 1300 cm⁻¹, of the atoms around the reacting bonds alone. A slab's gap and edges are those of the whole thin slab at its k-points, surface states and underside included, so they aren't the material's own. Where a molecule has no bound empty level, its LUMO is a state of its box. The dipole is the whole cell's, and is positive where its positive end is on top. Bader's charges are from VASP's smooth valence density, in basins that critic2 found, and in tests lay up to 0.23 e from those of our DFT code (about 6% of Si's, and 10% of H's). ", "in_order": [{"state": "the surface before the step", "is": "a minimum", "lengths_Å": {"Si81–O85": 1.6}, "bonded_neighbours_Å": {"Si81": "F112 1.57, F111 1.58, O85 1.60, O78 1.60", "O85": "Si81 1.60, Si61 1.61"}, "bader_charges_e": {"Si81": 3.28, "O85": -1.62}, "gap_eV": {"r²SCAN+rVV10": 6.62, "HSE06-D3(BJ)": 7.72}, "band_edges_from_the_vacuum_eV": {"r²SCAN+rVV10": {"highest_filled": -8.2, "lowest_empty": -1.59}, "HSE06-D3(BJ)": {"highest_filled": -9.16, "lowest_empty": -1.44}}, "dipole_e_Å": -0.18, "angles_deg": {"Si81–O85–Si61": 159}}, {"state": "the arriving gas", "is": "a molecule of NH₃", "lengths_Å": {"N114–H115": 1.01}, "stiff_vibrations_per_cm": [1663, 1665, 3449, 3570, 3574], "bonded_neighbours_Å": {"N114": "H116 1.01, H115 1.01, H117 1.01", "H115": "N114 1.01"}, "bader_charges_e": {"N114": -1.23, "H115": 0.41}, "homo_lumo_gap_eV": {"r²SCAN+rVV10": 6.21, "HSE06-D3(BJ)": 6.75}}, {"state": "the adsorbed complex", "is": "a minimum off the path, the lowest that was found with the gas whole, which may lie at another site", "energy_eV": -0.71, "lengths_Å": {"N114–H115": 1.02, "N114–H103": 1.66, "H116–O100": 2.19}, "stiff_vibrations_per_cm": [1655, 1670, 3400, 3516, 3561], "bonded_neighbours_Å": {"O100": "H104 0.97, Si76 1.63", "H103": "O99 1.02", "N114": "H117 1.01, H115 1.02, H116 1.02", "H115": "N114 1.02", "H116": "N114 1.02"}, "bader_charges_e": {"O100": -1.48, "H103": 0.66, "N114": -1.31, "H115": 0.46, "H116": 0.48, "sum over the atoms from the gas": 0.08}, "gap_eV": {"r²SCAN+rVV10": 6.39, "HSE06-D3(BJ)": 7.31}, "dipole_e_Å": 0.14}, {"state": "the path's start", "is": "a minimum", "energy_eV": -0.37, "lengths_Å": {"Si81–N114": 1.9, "O85–H115": 2.31, "N114–H115": 1.02, "Si81–O85": 1.69}}, {"state": "the saddle", "is": "a saddle", "energy_eV": 0.73, "lengths_Å": {"Si81–N114": 1.78, "O85–H115": 1.16, "N114–H115": 1.36, "Si81–O85": 2.03}, "angles_deg": {"H115–N114–Si81": 80, "O85–Si81–N114": 74, "N114–H115–O85": 131, "Si81–O85–H115": 75}, "imaginary_wavenumber_per_cm": 948, "stiff_vibrations_per_cm": [1307, 1547, 1859, 3462, 3558], "bonded_neighbours_Å": {"Si81": "F111 1.58, F112 1.67, O78 1.61, O85 2.03, N114 1.78", "O85": "H115 1.16, Si61 1.62, Si81 2.03", "N114": "H116 1.01, H117 1.02, Si81 1.78", "H115": "O85 1.16"}, "bader_charges_e": {"Si81": 3.24, "O85": -1.53, "N114": -1.6, "H115": 0.62, "sum over the atoms from the gas": 0.0}, "gap_eV": {"r²SCAN+rVV10": 6.61, "HSE06-D3(BJ)": 7.67}, "dipole_e_Å": 0.06}, {"state": "the path's end", "is": "a minimum", "energy_eV": 0.22, "lengths_Å": {"Si81–N114": 1.68, "O85–H115": 0.96, "N114–H115": 3.06, "Si81–O85": 2.92}, "stiff_vibrations_per_cm": [1547, 3484, 3618, 3810], "bonded_neighbours_Å": {"Si81": "F111 1.58, F112 1.61, O78 1.61, N114 1.68", "O85": "H115 0.96, Si61 1.63", "N114": "H116 1.01, H117 1.01, Si81 1.68", "H115": "O85 0.96"}, "bader_charges_e": {"Si81": 3.23, "O85": -1.43, "N114": -1.73, "H115": 0.65, "sum over the atoms from the gas": -0.08}, "gap_eV": {"r²SCAN+rVV10": 6.19, "HSE06-D3(BJ)": 7.12}, "dipole_e_Å": 0.09}]}, "structures": {"about": "Positions in Å of the reacting groups and the atoms that hold them, with the vacuum along +z. The minima and saddles are r²SCAN+rVV10's. The slab is periodic in its plane, so two bonded atoms may be printed a cell apart.", "the path's start": "Si61 7.31 14.12 11.90; O78 3.84 13.45 12.30; Si81 4.74 13.32 13.65; O85 6.25 13.42 12.87; F111 5.00 14.57 14.61; F112 3.33 12.92 14.58; N114 5.31 11.62 14.29; H115 6.25 11.38 13.95; H116 5.30 11.59 15.31; H117 4.69 10.88 13.97", "the saddle": "Si61 7.38 14.12 11.88; O78 3.81 13.39 12.34; Si81 4.50 13.34 13.79; O85 6.32 13.41 12.88; F111 4.89 14.68 14.52; F112 3.11 13.07 14.67; N114 5.41 11.91 14.36; H115 6.37 12.51 13.60; H116 5.46 11.80 15.36; H117 5.13 11.03 13.93", "the path's end": "Si61 7.48 14.02 11.82; O78 3.55 13.26 12.54; Si81 3.93 13.05 14.08; O85 6.51 13.05 12.71; F111 4.98 14.12 14.57; F112 2.70 13.42 15.05; N114 4.27 11.44 14.40; H115 6.93 12.62 13.46; H116 4.54 11.11 15.32; H117 4.59 10.83 13.66"}, "run_times": ["search for the lowest product with the learned potential PET-MAD and D3(BJ), 2 runs (113 to 117 atoms): 474 to 762 s each on 16 vCPUs (AMD EPYC).", "relaxations with the learned potential PET-MAD and D3(BJ) (113 atoms): 510 s on 8 vCPUs (AMD EPYC).", "search for the step's paths with the learned potential PET-MAD and D3(BJ) (117 atoms): 6,004 s on 16 vCPUs (AMD EPYC).", "starts for a second search with the learned potential PET-MAD and D3(BJ) (117 atoms): 612 s on 8 vCPUs (AMD EPYC).", "searches for saddles and their ends with a learned potential, and not DFT (117 atoms): 65 s on one shared H100.", "single points on a second search's paths with the learned potential PET-MAD and D3(BJ) (117 atoms): 124 s on 4 vCPUs (AMD EPYC).", "first guesses at the step's saddles with the learned potential PET-MAD and D3(BJ) (117 atoms): 360 s on 16 vCPUs (Intel Xeon).", "relaxations with a learned potential, and not DFT (117 atoms): 22 s on one shared H100.", "checks of the proposed structures with the learned potential PET-MAD and D3(BJ) (117 atoms): 37 s on 8 vCPUs (Intel Xeon).", "single points of a molecule or a capped cluster in HSE06-D3(BJ), ωB97M-V, r²SCAN+rVV10, in a triple-zeta basis, in PySCF, 5 runs (4 to 14 atoms): 16 to 88 s each on 8 vCPUs (AMD EPYC).", "CCSD(T) of a molecule or a capped cluster in a triple-zeta basis, with MP2 in a quadruple-zeta one, in PySCF, 2 runs (4 to 10 atoms): 10 to 84 s each on 8 vCPUs (AMD EPYC).", "CCSD(T) of a molecule or a capped cluster in a triple-zeta basis, with MP2 in a quadruple-zeta one, in PySCF, 3 runs (14 atoms): 180 to 248 s each on 16 vCPUs (AMD EPYC, Intel Xeon)."]}